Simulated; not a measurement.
{"material": "amorphous Sn₇₀Si₁₆Zn₁₄ oxide", "nominal_atomic_percent": {"O": 65.03, "Si": 5.59, "Sn": 24.48, "Zn": 4.9}, "how_its_cells_were_made": "The learned potential PET-MAD-S 1.6 cooled 6 melts of about 101 atoms (starting temperature 3200 to 3700 K) at 69 to 81 K/ps, with its pressure corrected to DFT's, to 45% of their starting temperature, and then to 300 K in a few ps. VASP, in r²SCAN+rVV10 without spin, then relaxed each glass's atoms and volume at 0 K. Springs kept the hot anions from pairing. So fast a quench leaves more disorder than a real glass has, and the composition may really crystallise or unmix.", "cell": "Number 3 of 6. One cell's values scatter about the glass's.", "atoms_in_the_cell": {"O": 65, "Si": 6, "Sn": 24, "Zn": 5}, "structure": {"method": "A learned potential's quench, last relaxed in r²SCAN+rVV10 by our DFT code.", "cubic_cell_side_angstrom": 10.875, "positions_angstrom": {"O": [[8.56, 3.46, 0.79], [10.1, 1.2, 6.97], [3.04, 7.39, 7.28], [1.72, 0.28, 8.46], [0.86, 4.58, 1.09], [1.37, 6.79, 2.2], [10.01, 5.36, 2.9], [6.17, 1.24, 4.56], [8.12, 6.69, 9.52], [7.6, 0.18, 8.17], [6.08, 3.57, 1.96], [6.71, 3.15, 9.86], [4.02, 8.69, 4.52], [2.24, 5.61, 9.62], [0.35, 10.87, 1.56], [1.45, 4.0, 4.49], [2.15, 2.23, 6.69], [9.32, 3.85, 4.94], [8.59, 9.33, 9.94], [1.93, 9.37, 2.82], [3.67, 9.73, 7.8], [1.39, 2.83, 10.01], [8.06, 0.55, 0.96], [3.46, 0.55, 5.22], [3.65, 2.73, 1.0], [5.75, 6.95, 6.06], [10.13, 1.4, 10.02], [9.98, 6.73, 0.7], [4.45, 5.4, 0.54], [10.72, 3.66, 7.66], [5.13, 6.61, 8.92], [0.53, 9.42, 10.31], [0.4, 7.23, 8.23], [7.01, 5.78, 0.86], [4.07, 3.78, 9.02], [4.84, 4.64, 6.76], [0.37, 6.31, 5.25], [2.88, 8.41, 10.07], [8.89, 9.11, 1.69], [5.13, 1.45, 7.52], [7.84, 7.19, 3.55], [5.09, 5.97, 2.92], [2.99, 6.16, 4.67], [6.82, 4.66, 4.58], [3.81, 8.18, 1.51], [9.96, 4.54, 9.88], [6.81, 8.6, 8.01], [7.33, 2.59, 6.79], [6.3, 8.4, 0.26], [4.32, 0.73, 2.61], [10.47, 2.3, 2.19], [2.04, 4.97, 6.87], [10.84, 0.66, 4.23], [2.99, 0.2, 0.32], [8.66, 6.54, 6.38], [9.32, 9.21, 7.38], [8.32, 10.63, 5.14], [4.28, 3.52, 4.33], [7.25, 4.78, 8.13], [9.99, 8.73, 4.73], [0.91, 9.28, 6.57], [1.96, 1.72, 2.99], [5.5, 0.91, 0.4], [5.75, 9.94, 5.9], [6.46, 9.69, 3.0]], "Si": [[8.08, 9.55, 8.38], [0.1, 5.94, 1.72], [1.66, 5.37, 5.38], [5.68, 5.15, 1.65], [4.0, 1.16, 1.1], [0.51, 1.05, 2.79]], "Sn": [[10.54, 3.09, 0.29], [10.25, 10.51, 5.81], [3.53, 5.56, 8.04], [10.41, 7.65, 6.49], [2.01, 9.46, 0.84], [0.57, 1.93, 8.29], [7.03, 6.68, 7.71], [4.57, 7.42, 10.7], [2.87, 4.04, 10.69], [8.21, 7.63, 0.44], [9.78, 10.55, 0.19], [5.82, 3.29, 8.0], [2.7, 2.38, 4.69], [4.98, 5.38, 4.86], [3.32, 0.71, 7.27], [4.96, 10.53, 4.09], [1.72, 8.88, 8.46], [2.85, 7.66, 3.21], [8.6, 5.62, 4.47], [4.53, 8.48, 6.5], [7.02, 2.2, 0.69], [8.03, 4.75, 10.08], [6.89, 0.69, 6.37], [8.26, 9.1, 3.69]], "Zn": [[0.43, 5.29, 8.64], [10.63, 3.62, 3.59], [6.16, 2.95, 3.9], [6.48, 10.15, 1.1], [9.19, 3.09, 6.68]]}}, "density": {"method": "The volume that VASP's r²SCAN+rVV10 gave after the learned potential's quench.", "known_error": "It was 4% from the measured density (root mean square) in 45 oxide glasses and dense films.", "g_per_cm3": 5.66}, "thermal_conductivity": {"method": "Calculated by the harmonic theory of Allen and Feldman, in r²SCAN+rVV10 without spin, by our plane-wave PAW DFT code. That relaxed the cell's atoms again at its volume, to 0.003 eV/Å, and found its force constants by perturbation theory, at 500 eV and Γ. They were interpolated to 4×4×4 wavevectors, with the long-ranged forces of the Born charges. A mode's diffusivity sums its couplings to the others by the heat flux, and we gave that sum's delta function a Gaussian's standard deviation of 1.1 meV, which is four spacings of the lower half of the modes. The modes have Bose–Einstein statistics, and the structure is frozen at every temperature. Anharmonicity, the long free paths of sound waves, any electrons' heat and a film's interfaces are left out.", "known_error": "It usually reads low, and it failed its check on films. For about 55 bulk oxide glasses at room temperature, it gave a median 0.8 of the measured value, and 0.65 to 1.1 for eight in ten. About a quarter of those were measured as diffusivities, which we multiplied by our own heat capacities. For 19 oxide and nitride films the median was 0.8 too, but that range was 0.5 to 1.6, and it predicted the changes between one laboratory's films no better than assuming none. In–Zn and In–Ga–Zn oxides read 0.45 to 0.75, and no oxide of Hf or Zr could be checked. Other temperatures are nearly unchecked, and the cold values can be much lower still, as Si₃N₄'s was at 100 K.", "at_300_k_w_per_m_k": 0.727, "along_x_y_and_z_at_300_k_w_per_m_k": [0.741, 0.783, 0.658], "by_temperature_w_per_m_k": {"100 K": 0.414, "150 K": 0.542, "200 K": 0.628, "250 K": 0.686, "300 K": 0.727, "400 K": 0.778, "500 K": 0.807, "600 K": 0.824}}, "dielectric_response": {"method": "Perturbation theory in r²SCAN+rVV10 by our DFT code, on a shifted 2×2×2 mesh, with the ions' part from the harmonic modes at Γ. One soft mode can dominate that part in a cell.", "known_error": "These weren't themselves checked against measurements. In 356 oxide cells both constants were a median 2% above those of a method in VASP, whose static constant erred by about 25% against measured oxides. That one was 1.6 to 1.8 times too high for five of nine films with much La or Zr, and only 0.4 to 0.6 of the four highest measured constants, those of Nb₂O₅, SrTa₂O₆, LaLuO₃ and a bismuth borate.", "electronic_dielectric_constant": 3.79, "static_dielectric_constant": 11.6, "mean_born_charges_e": {"O": -1.97, "Si": 3.47, "Sn": 4.02, "Zn": 2.19}}, "run_times": ["r²SCAN+rVV10 relaxation, perturbation theory with a field and Allen–Feldman sums in our DFT code (100 atoms): 547 s on 16 vCPUs (AMD EPYC)."]}